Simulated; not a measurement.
{"material": "amorphous SiO₂/largely crystalline HfO₂ with an oxide layer of 50% Bi and 50% Sn, at 3.6×10¹⁴ cations/cm²", "family": "thinner and thicker dipole layers between amorphous silica and largely crystalline hafnia", "design": {"dopant": "Bi", "codopant": "Sn", "share": 50, "cations": 4}, "added_cations_1e14_per_cm2": {"Bi": 1.81, "Sn": 1.81}, "method": "Learned potentials made this structure. NEP89 quenched the two films, and PET-MAD relaxed them, and then, with every mass set to 25 u, melted the middle of the stack at 5000 K, held it at 3200 K for 4.5 ps, cooled it to 1400 K in 9 ps and then to 100 K, and relaxed it. r²SCAN at 500 eV (PAW, Γ point, dipole correction) then relaxed it for up to 12 steps, towards 0.12 eV/Å. Atoms tagged 0 stayed where the potentials put them, and those tagged 2 moved as one body. The undoped stacks' and crystalline oxides' values were calculated beforehand in the DFT code, with the same PAW files. A threshold shift is the vacuum step of a blank, which is the same stack with a layer of HfO₂, less this stack's. The blank's layer has as many cations as this one. What HSE06 adds to the blank is taken from a blank with eight. No cell was tested for whether bonds still join the silica to the hafnia.", "check_against_measurements": "At this dose the method failed its check. With La, Al and Y, mean shifts from the blank were 0.165 V off, where predicting no shift gives 0.166, though the three came out in the measured order. From the stack with no layer, which wasn't the check's zero, they were 0.05 V off. The measured values were interpolated or scaled from other doses, and the other elements and quantities are unchecked at this one. No measured shift was compared for Bi. No measured shift was compared for Sn.", "limits": "There is no silicon channel, gate metal or fixed charge, and the layer was put at the interface by hand. The potentials have no explicit long-range electrostatics. PET-MAD's energies favour large dipoles more than r²SCAN's do, so it probably exaggerates differences between layers. The slab's free faces can set its gap. The melt's height is fixed by an assumed volume for each oxide, which the added thickness mostly repeats.", "note": "This is one small glass. Its step scatters from glass to glass by 0.6 to 1.2 V, depending on the layer, so only the mean of many is a prediction. A state's shares are as the DFT code divides it among the atoms, and another division would give other shares.", "zero_of_the_shifts": "The blank only adds HfO₂ to HfO₂, which should shift nothing, yet its vacuum step lies 0.21 ± 0.05 V from that of the stack with no layer, for an unknown cause. So the zero of these shifts is unsure by about that much, and those from the blank were mostly more negative than the measured ones. This layer's mean shift is negative from the blank and positive from the stack with no layer, so the calculation doesn't show which way it moves a threshold.", "threshold_shift_of_all_cells_V": {"mean": -0.192, "standard_error": 0.061, "cells": 123, "mean_from_the_stack_with_no_layer": 0.01}, "r2SCAN": {"vacuum_step_hafnia_less_silica_eV": -0.913, "slab_gap_eV": 3.096, "highest_filled_state_shares": {"Si": 0.0, "O": 0.95, "Hf": 0.04, "Sn": 0.01, "Bi": 0.0}, "lowest_empty_state_shares": {"Si": 0.0, "O": 0.44, "Hf": 0.08, "Sn": 0.0, "Bi": 0.48}, "threshold_shift_V": -0.488, "largest_force_left_eV_per_angstrom": 0.097, "dopants": {"Bi": {"effective_coordination_number": 3.2, "oxygen_bond_angstrom": 2.186, "share_of_its_oxygens_on_Si": 0.17, "share_of_its_oxygens_on_Hf": 0.83}, "Sn": {"effective_coordination_number": 4.29, "oxygen_bond_angstrom": 1.977, "share_of_its_oxygens_on_Si": 0.11, "share_of_its_oxygens_on_Hf": 0.89}}, "Si_O_Si_bridges": 44, "oxygens_on_one_Si": 8, "O_O_bonds": 0}, "structure_from_the_learned_potentials": {"cell_angstrom": [10.5, 10.5, 28.0], "elements": "Si O O Si Si Si Si O O Si Si O Si O O O O O O Si O O Si O O O O Si O Si O Si O O O O O O Si O O O Si O Si O Si Si O Si O Si Si O O Si O O O O O O O Si O Si O O O O O O O O O Hf Hf Hf O O O Hf O Hf O Hf O Hf Hf Hf O O O Hf O O Hf Hf O O Hf Hf O O O Hf O O Hf O O Hf O O O O O Hf Hf O O Hf O O Hf O O Hf Hf O O O O O O O O O O O Hf O O O O O Sn O Bi O O O Sn O Bi", "tags": "00011000001101010111011001100101111101110100111110001101111001001010101012121222221222212211211211212121112211121121212211221222211121121121112211111111111", "positions_angstrom": [[0.76, 0.581, 5.851], [4.452, 4.374, 8.017], [8.65, 3.185, 6.74], [3.889, 3.491, 12.019], [10.171, 4.994, 10.271], [4.683, 7.5, 6.55], [5.706, 1.906, 5.944], [0.191, 9.733, 6.558], [2.17, 0.05, 5.198], [8.631, 1.666, 6.151], [6.318, 7.182, 10.602], [4.748, 7.054, 10.24], [9.533, 9.768, 7.7], [9.33, 3.898, 16.636], [4.379, 6.017, 5.938], [1.068, 4.369, 10.863], [1.183, 1.844, 6.776], [1.732, 0.238, 10.758], [9.094, 4.706, 11.444], [8.444, 0.917, 12.384], [5.341, 3.475, 5.679], [5.752, 10.248, 9.366], [9.313, 4.003, 12.88], [3.704, 10.429, 7.454], [3.813, 7.754, 7.906], [4.386, 10.402, 11.6], [10.456, 6.585, 10.073], [9.352, 4.511, 7.344], [2.787, 3.875, 6.04], [1.447, 4.871, 12.391], [4.206, 8.718, 5.56], [9.288, 2.194, 16.62], [10.267, 9.918, 9.138], [8.572, 4.841, 14.025], [0.383, 4.047, 13.294], [7.004, 0.758, 11.57], [7.197, 1.58, 5.401], [6.431, 8.701, 11.355], [3.266, 4.293, 9.117], [6.747, 6.379, 11.905], [8.646, 0.603, 7.393], [4.02, 3.961, 10.48], [1.56, 3.396, 6.988], [2.054, 3.38, 8.533], [3.404, 7.186, 9.365], [2.955, 4.56, 12.79], [0.959, 7.442, 11.034], [3.182, 0.871, 10.994], [2.285, 7.989, 10.232], [7.62, 7.162, 7.699], [9.89, 1.242, 5.158], [4.726, 0.668, 8.484], [5.906, 10.21, 10.997], [3.042, 2.107, 11.992], [8.622, 8.436, 7.696], [0.222, 10.173, 10.667], [7.186, 6.941, 9.26], [3.782, 1.384, 9.572], [5.306, 3.357, 12.695], [9.582, 4.357, 8.94], [0.354, 4.46, 6.709], [0.186, 8.776, 11.494], [4.675, 0.869, 5.224], [4.265, 4.461, 6.393], [9.664, 0.66, 11.362], [3.661, 10.243, 5.828], [2.655, 5.784, 9.166], [8.454, 5.859, 7.115], [1.281, 6.506, 12.34], [5.608, 1.663, 7.56], [8.63, 2.51, 12.809], [6.298, 7.531, 6.812], [7.69, 5.734, 17.947], [6.485, 1.556, 22.84], [4.778, 6.541, 14.06], [5.047, 1.555, 21.314], [5.889, 1.374, 17.359], [10.302, 5.05, 21.31], [6.159, 10.304, 21.027], [8.93, 5.049, 22.778], [3.633, 6.81, 20.835], [10.297, 1.554, 21.311], [4.694, 8.528, 19.188], [5.045, 8.556, 21.32], [3.631, 10.308, 20.832], [7.632, 10.303, 22.412], [8.892, 3.294, 20.827], [1.045, 5.079, 17.156], [7.635, 6.802, 22.412], [7.636, 3.299, 22.41], [7.888, 1.518, 16.163], [1.507, 10.212, 17.234], [3.674, 8.56, 22.792], [8.419, 5.764, 15.791], [4.539, 6.424, 17.008], [8.885, 6.804, 20.828], [3.17, 10.221, 18.797], [4.208, 10.252, 15.072], [1.233, 8.555, 22.839], [5.906, 9.356, 14.257], [2.382, 6.804, 22.417], [5.7, 4.762, 17.501], [6.168, 3.303, 21.019], [2.707, 0.943, 14.591], [3.144, 8.601, 15.131], [3.181, 3.078, 18.763], [0.919, 3.302, 21.019], [6.491, 5.05, 22.84], [8.695, 3.801, 18.764], [7.699, 7.514, 15.012], [2.096, 8.524, 19.032], [2.384, 3.302, 22.413], [4.928, 5.217, 19.278], [2.205, 1.431, 19.144], [0.912, 6.804, 21.026], [9.911, 8.327, 19.098], [0.91, 10.305, 21.026], [6.306, 7.516, 13.545], [2.38, 10.306, 22.416], [8.926, 8.554, 22.782], [2.41, 5.013, 18.686], [0.525, 8.453, 17.451], [3.675, 1.555, 22.788], [3.64, 3.301, 20.831], [3.441, 6.928, 18.746], [6.16, 6.805, 21.028], [1.239, 5.052, 22.839], [10.296, 8.555, 21.312], [5.051, 5.052, 21.315], [6.568, 4.81, 15.677], [10.227, 4.987, 19.126], [10.084, 6.528, 16.634], [8.882, 10.305, 20.825], [4.485, 3.207, 17.205], [6.89, 3.132, 18.106], [6.486, 8.554, 22.842], [9.434, 9.222, 16.446], [10.342, 1.64, 15.562], [1.233, 1.558, 22.841], [6.654, 10.007, 17.13], [7.83, 9.812, 15.536], [9.502, 2.044, 18.248], [3.679, 5.053, 22.784], [8.925, 1.549, 22.785], [8.392, 0.026, 13.698], [2.059, 5.178, 15.404], [1.672, 1.369, 16.164], [1.718, 3.07, 17.169], [7.892, 7.701, 18.968], [4.85, 1.463, 19.173], [4.064, 0.228, 17.024], [5.461, 1.466, 15.309], [3.315, 6.674, 15.394], [1.999, 7.009, 17.148], [6.555, 3.015, 14.317]]}, "structure_after_r2SCAN": {"cell_angstrom": [10.5, 10.5, 28.0], "elements": "Si O O Si Si Si Si O O Si Si O Si O O O O O O Si O O Si O O O O Si O Si O Si O O O O O O Si O O O Si O Si O Si Si O Si O Si Si O O Si O O O O O O O Si O Si O O O O O O O O O Hf Hf Hf O O O Hf O Hf O Hf O Hf Hf Hf O O O Hf O O Hf Hf O O Hf Hf O O O Hf O O Hf O O Hf O O O O O Hf Hf O O Hf O O Hf O O Hf Hf O O O O O O O O O O O Hf O O O O O Sn O Bi O O O Sn O Bi", "tags": "00011000001101010111011001100101111101110100111110001101111001001010101012121222221222212211211211212121112211121121212211221222211121121121112211111111111", "positions_angstrom": [[0.76, 0.581, 5.851], [4.452, 4.374, 8.017], [8.65, 3.185, 6.74], [3.793, 3.518, 12.044], [10.099, 5.038, 10.276], [4.683, 7.5, 6.55], [5.706, 1.906, 5.944], [0.191, 9.733, 6.558], [2.17, 0.05, 5.198], [8.631, 1.666, 6.151], [6.268, 7.156, 10.6], [4.705, 7.02, 10.218], [9.533, 9.768, 7.7], [8.958, 3.864, 16.618], [4.379, 6.017, 5.938], [0.96, 4.377, 10.895], [1.183, 1.844, 6.776], [1.664, 0.286, 10.742], [8.971, 4.828, 11.418], [8.318, 0.956, 12.37], [5.341, 3.475, 5.679], [5.715, 10.21, 9.348], [9.115, 4.071, 12.841], [3.704, 10.429, 7.454], [3.813, 7.754, 7.906], [4.303, 10.365, 11.561], [10.427, 6.616, 10.045], [9.352, 4.511, 7.344], [2.787, 3.875, 6.04], [1.307, 4.878, 12.429], [4.206, 8.718, 5.56], [8.956, 2.164, 16.64], [10.226, 9.941, 9.15], [8.306, 4.835, 13.998], [0.173, 4.122, 13.302], [6.905, 0.765, 11.521], [7.197, 1.58, 5.401], [6.342, 8.681, 11.355], [3.25, 4.308, 9.108], [6.602, 6.361, 11.934], [8.646, 0.603, 7.393], [3.933, 4.001, 10.508], [1.56, 3.396, 6.988], [2.054, 3.38, 8.533], [3.365, 7.182, 9.348], [2.796, 4.506, 12.838], [0.927, 7.458, 11.024], [3.133, 0.878, 10.969], [2.258, 7.992, 10.22], [7.62, 7.162, 7.699], [9.89, 1.242, 5.158], [4.726, 0.668, 8.484], [5.831, 10.187, 10.98], [3.025, 2.092, 11.994], [8.622, 8.436, 7.696], [0.162, 10.193, 10.686], [7.169, 6.949, 9.267], [3.774, 1.394, 9.563], [5.214, 3.46, 12.72], [9.582, 4.357, 8.94], [0.354, 4.46, 6.709], [0.166, 8.79, 11.497], [4.675, 0.869, 5.224], [4.265, 4.461, 6.393], [9.576, 0.622, 11.416], [3.661, 10.243, 5.828], [2.612, 5.788, 9.116], [8.454, 5.859, 7.115], [1.222, 6.522, 12.336], [5.608, 1.663, 7.56], [8.506, 2.563, 12.688], [6.298, 7.531, 6.812], [7.261, 5.739, 17.885], [5.993, 1.556, 22.807], [4.448, 6.59, 14.002], [4.555, 1.555, 21.281], [5.492, 1.374, 17.371], [9.81, 5.05, 21.277], [5.667, 10.304, 20.994], [8.438, 5.049, 22.745], [3.141, 6.81, 20.802], [9.805, 1.554, 21.278], [4.239, 8.525, 19.141], [4.553, 8.556, 21.287], [3.139, 10.308, 20.799], [7.14, 10.303, 22.379], [8.4, 3.295, 20.794], [0.673, 5.07, 17.064], [7.143, 6.802, 22.38], [7.144, 3.3, 22.377], [7.548, 1.482, 16.21], [1.125, 10.167, 17.166], [3.182, 8.56, 22.759], [8.041, 5.742, 15.765], [4.151, 6.419, 16.959], [8.393, 6.805, 20.795], [2.731, 10.207, 18.752], [3.894, 10.284, 15.035], [0.741, 8.555, 22.806], [5.623, 9.393, 14.22], [1.89, 6.805, 22.384], [5.284, 4.745, 17.448], [5.676, 3.303, 20.986], [2.367, 0.938, 14.541], [2.843, 8.63, 15.066], [2.756, 3.083, 18.722], [0.427, 3.302, 20.986], [5.999, 5.051, 22.807], [8.283, 3.788, 18.74], [7.322, 7.48, 15.011], [1.643, 8.511, 19.014], [1.892, 3.302, 22.38], [4.473, 5.192, 19.224], [1.765, 1.433, 19.045], [0.42, 6.804, 20.993], [9.456, 8.332, 19.063], [0.418, 10.306, 20.993], [5.999, 7.532, 13.507], [1.888, 10.306, 22.383], [8.434, 8.554, 22.75], [1.956, 5.017, 18.633], [0.111, 8.427, 17.428], [3.183, 1.555, 22.756], [3.148, 3.301, 20.798], [3.009, 6.918, 18.704], [5.668, 6.805, 20.996], [0.747, 5.052, 22.806], [9.804, 8.555, 21.279], [4.559, 5.052, 21.283], [6.218, 4.701, 15.626], [9.766, 5.001, 19.11], [9.691, 6.506, 16.604], [8.39, 10.305, 20.792], [4.076, 3.194, 17.178], [6.473, 3.128, 18.098], [5.994, 8.554, 22.81], [9.025, 9.193, 16.427], [9.993, 1.607, 15.568], [0.741, 1.558, 22.808], [6.26, 9.998, 17.099], [7.46, 9.849, 15.511], [9.142, 2.036, 18.267], [3.187, 5.053, 22.752], [8.433, 1.549, 22.752], [8.152, 0.13, 13.722], [1.702, 5.229, 15.329], [1.336, 1.34, 16.123], [1.347, 3.081, 17.068], [7.444, 7.719, 18.909], [4.398, 1.464, 19.148], [3.677, 0.233, 16.987], [5.131, 1.499, 15.311], [2.973, 6.709, 15.331], [1.615, 7.023, 17.086], [6.403, 2.931, 14.329]]}, "run_times": ["melt and quench of 2 cells with the learned potential PET-MAD, 64 runs (155 atoms): 1,879 to 5,284 s each on 4 vCPUs (AMD EPYC, Intel Xeon).", "r²SCAN relaxation, 128 runs (155 atoms): 81 to 1,087 s each on 16 vCPUs (AMD EPYC, Intel Xeon).", "HSE06 single point, 4 runs (155 atoms): 502 to 830 s each on 16 vCPUs (AMD EPYC, Intel Xeon)."]}